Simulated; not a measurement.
{"formula": "Y3Al4Sn2", "space_group": "C2/m", "property": "electric field gradients and quadrupole couplings", "method": {"name": "r²SCAN", "program": "dft", "known_error": "In our tests on 74 crystals, 83 quadrupole couplings of various elements lay typically 10% from the measured ones, and within 25% four times in five, though small ones can be far off."}, "notes": ["The gradients are for atoms at rest. Vzz is the tensor's principal value of largest size. A coupling is the size of eQVzz/h, for the isotope's tabulated quadrupole moment Q (Stone, IAEA, INDC(NDS)-0833, 2021). A site's number counts its element's sites in the structure's order.", "Spin–orbit coupling is left out, which can move the gradients at and beside Sn. In our tests it moved some heavy elements' by next to nothing, and Bi's in Bi₂Se₃ by over half."], "caution": "Some of these results are doubtful; see the notes after them.", "structure": {"cell": {"a": 11.267, "b": 4.435, "c": 8.698, "beta": 105.63}, "sites": [["Y", "2a", 0, 0, 0], ["Y", "4i", 0.3357, 0, 0.3299], ["Al", "4i", 0.0435, 0, 0.3846], ["Al", "4i", 0.2659, 0, 0.9443], ["Sn", "4i", 0.3823, 0, 0.7196]], "relaxed_in": "r²SCAN", "starting_structure": "a guess, made by putting other elements into a known structure and scaling its cell"}, "values": {"sites": {"Y1": {"Vzz_1e21_V_per_m2": -1.92, "asymmetry": 0.5}, "Y2": {"Vzz_1e21_V_per_m2": 1.82, "asymmetry": 0.54}, "Al1": {"Vzz_1e21_V_per_m2": -0.81, "asymmetry": 0.78, "Vzz_axis": "towards a neighbouring Al", "isotope": "27Al", "quadrupole_coupling_size_MHz": 2.86, "highest_NQR_line_MHz": 0.785}, "Al2": {"Vzz_1e21_V_per_m2": -1.15, "asymmetry": 0.64, "Vzz_axis": "along b", "isotope": "27Al", "quadrupole_coupling_size_MHz": 4.08, "highest_NQR_line_MHz": 1.15}, "Sn": {"Vzz_1e21_V_per_m2": -4.9, "asymmetry": 0.18}}}, "ground_state": {"method": "r²SCAN", "program": "dft", "energy_above_hull_meV_per_atom": 83, "magnetic_order": "none"}, "notes_on_the_results": {"notes": ["By Löwdin's projections, Al1's p orbital along the axis of Vzz holds 0.79 electrons, and the two across it 0.80 each on average; Al2's p orbital along the axis of Vzz holds 0.81 electrons, and the two across it 0.81 each on average. These counts move charge from anions to cations, so they compare only between sites with like neighbours, and to about 0.03 electron. In our tests an imbalance of under 0.2 electron followed the gradient poorly.", "At Y1, Y2 and Sn, a coarser mesh of k-points may change the gradient by up to a quarter, or by 0.04 × 10²¹ V/m² where it is small."]}, "run_times": {"this_property": ["r²SCAN single point with electric field gradients, 2 runs (9 atoms): 12 s (972 k-points) and 23 s (1,920 k-points) on 16 vCPUs (AMD EPYC).", "r²SCAN single point (9 atoms, 480 k-points): 9 s on 16 vCPUs (AMD EPYC).", "Together these used 12 vCPU-minutes."]}}